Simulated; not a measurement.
{"formula": "Ca2CoRu3Ge4", "space_group": "P-4m2", "property": "magnetic ground state among collinear orders", "method": {"name": "r²SCAN", "program": "dft", "known_error": "On metals of V to Ni other than oxides and halides in our tests, it told rightly whether a magnet has a net moment or is an antiferromagnet in 82 of 96, made strong magnets' net moments 14% too large on average, and gave moments to 13 of 22 that have no magnetic order. Its competing phases and elements may have used any of our builds. Put on one zero, their energies agreed within 0.13 meV per atom in nine of ten, but about one magnetic run in fifty ended in another state."}, "notes": ["The moments are spins alone, and a site's is that within a sphere whose radius is about 0.4 of its atom's shortest bond.", "r²SCAN puts the magnetic metals Cr, Fe and Co too low in energy beside many of their compounds, so one that has been made can seem unstable, most of all where that element is among its competing phases.", "Plain r²SCAN's moments in the antiferromagnetic metals that we tested were about right where the measured ones are large, but 1 to 2 μB too high where those are about 2 μB or less. Plain r²SCAN also gives moments, small or large, to many metals that have no magnetic order."], "caution": "Some of these results are doubtful; see the notes after them.", "structure": {"cell": {"a": 4.161, "c": 10.157}, "sites": [["Ca", "2g", 0, 0.5, 0.2486], ["Co", "1a", 0, 0, 0], ["Ru", "1b", 0.5, 0.5, 0], ["Ru", "1c", 0.5, 0.5, 0.5], ["Ru", "1d", 0, 0, 0.5], ["Ge", "2g", 0, 0.5, 0.6214], ["Ge", "2g", 0, 0.5, 0.8839]], "relaxed_in": "r²SCAN", "starting_structure": "a calculated one, made by putting other elements into a structure from the Materials Project or the Crystallography Open Database and relaxing it with the learned potential PET-OMat"}, "values": {"magnetic_order": "antiferromagnetic", "kind_of_order_is_decided_in_this_method": true, "net_moment_μB_per_formula_unit": 0.0, "site_moments_μB": {"Co": [0.68, -0.68]}, "list_of_orders": [{"order": "the ground state's order (spins opposed in half of the Co–Co pairs at 4.16 Å and none at 10.13 Å)", "energy_meV_per_magnetic_atom": -5.1}, {"order": "spins opposed in half of the Co–Co pairs at 4.16 Å and all at 10.13 Å", "energy_meV_per_magnetic_atom": -3.2}, {"order": "spins opposed in half of the Co–Co pairs at 4.16 Å and half at 10.13 Å", "energy_meV_per_magnetic_atom": -2.0}, {"order": "no moments", "energy_meV_per_magnetic_atom": 0}]}, "ground_state": {"method": "r²SCAN", "program": "dft", "energy_above_hull_meV_per_atom": 15}, "notes_on_the_results": {"notes": ["By their coarse meshes of k-points, the list's energies can be several meV off.", "Spins are opposed in half of the Co–Co pairs at 4.16 Å and in all at 5.88 Å. The spins form alternating (100) layers, 4.2 Å apart. Only some starts reach its moments, and DFT often gives such a metal moments that the real one lacks, so this one's may not be real.", "This is the lowest state found from ten collinear starts. The list's distances and energies, per Co, are from rougher runs with fewer k-points, on the structure relaxed from parallel spins. With the two compared states relaxed and with the full k-points, this state lies 5.7 meV per Co below the state without moments."]}}